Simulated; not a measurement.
{"material": "amorphous Zr₇₇Al₂₃ oxide", "nominal_atomic_percent": {"Al": 7.97, "O": 65.34, "Zr": 26.69}, "how_its_cells_were_made": "The learned potential PET-MAD-S 1.6 cooled 6 melts of about 100 atoms (starting temperature 3200 to 3900 K) at 70 to 85 K/ps, with its pressure corrected to DFT's, to 45% of their starting temperature, and then to 300 K in a few ps. VASP, in r²SCAN+rVV10 without spin, then relaxed each glass's atoms and volume at 0 K. Springs kept the hot anions from pairing. So fast a quench leaves more disorder than a real glass has, and the composition may really crystallise or unmix.", "cell": "Number 4 of 6. One cell's values scatter about the glass's.", "atoms_in_the_cell": {"Al": 8, "O": 66, "Zr": 27}, "structure": {"method": "A learned potential's quench, last relaxed in r²SCAN+rVV10 by our DFT code.", "cubic_cell_side_angstrom": 10.515, "positions_angstrom": {"Al": [[2.23, 5.08, 0.64], [2.32, 8.04, 2.02], [0.78, 6.99, 10.2], [2.35, 9.91, 0.15], [4.38, 7.38, 4.52], [3.05, 8.84, 6.53], [2.83, 5.83, 7.97], [2.28, 5.63, 5.09]], "O": [[5.81, 2.92, 2.0], [7.64, 7.43, 8.67], [0.6, 5.92, 4.41], [0.07, 7.34, 8.53], [3.35, 8.39, 0.47], [1.01, 8.41, 3.21], [1.27, 8.98, 6.61], [2.01, 0.02, 8.99], [3.86, 7.85, 2.9], [10.38, 1.01, 7.34], [7.21, 7.69, 1.84], [3.88, 10.36, 7.26], [6.2, 8.88, 7.23], [6.2, 7.38, 4.34], [2.4, 2.14, 7.06], [8.9, 4.65, 3.89], [8.71, 7.66, 4.12], [7.48, 0.77, 7.44], [2.54, 7.43, 5.22], [5.2, 6.17, 10.22], [2.04, 5.76, 9.54], [1.09, 2.08, 3.16], [1.61, 6.56, 1.36], [8.95, 6.19, 6.37], [1.99, 5.05, 6.71], [0.34, 3.22, 5.31], [5.25, 2.92, 9.83], [7.29, 3.76, 6.94], [10.17, 10.03, 4.66], [6.28, 6.29, 6.65], [9.06, 9.04, 6.91], [9.36, 2.77, 2.07], [3.57, 4.14, 1.22], [5.48, 9.81, 2.1], [2.3, 0.31, 4.61], [2.25, 2.73, 9.6], [7.36, 9.84, 5.0], [7.42, 10.11, 0.5], [3.67, 0.84, 0.27], [4.15, 3.16, 5.14], [9.89, 5.8, 10.4], [7.61, 4.49, 9.51], [7.69, 4.68, 1.64], [2.49, 9.96, 2.07], [4.46, 5.1, 7.93], [4.38, 9.07, 5.23], [0.93, 8.74, 10.41], [5.23, 2.23, 7.29], [9.26, 10.18, 9.41], [5.7, 8.57, 9.82], [5.41, 5.72, 2.22], [9.91, 4.17, 7.8], [9.45, 9.97, 2.15], [6.39, 4.31, 4.23], [3.59, 1.94, 2.83], [5.31, 0.94, 4.53], [0.83, 0.79, 0.92], [0.93, 3.98, 1.23], [5.83, 0.61, 9.26], [7.4, 0.98, 2.53], [8.37, 2.21, 5.01], [7.62, 2.14, 0.08], [3.51, 7.53, 7.73], [4.17, 5.63, 4.85], [9.99, 2.4, 9.8], [2.34, 4.26, 3.8]], "Zr": [[5.45, 7.07, 8.36], [2.3, 2.22, 1.22], [7.6, 2.86, 3.18], [9.21, 3.94, 0.34], [5.9, 4.46, 0.47], [0.32, 4.05, 3.3], [6.87, 2.49, 8.57], [9.0, 0.44, 5.97], [5.17, 7.75, 1.11], [5.38, 4.35, 6.28], [0.31, 7.9, 4.97], [5.65, 0.21, 6.31], [7.56, 7.82, 5.98], [0.36, 9.45, 8.37], [3.7, 1.42, 8.65], [5.88, 1.02, 0.82], [2.31, 2.3, 5.01], [4.43, 4.02, 3.25], [9.03, 6.05, 8.46], [0.73, 10.51, 3.01], [0.75, 2.65, 8.16], [7.62, 9.43, 2.89], [7.3, 9.56, 8.98], [9.19, 0.79, 0.58], [9.06, 4.12, 5.92], [7.36, 6.13, 3.18], [4.02, 10.34, 3.54]]}}, "density": {"method": "The volume that VASP's r²SCAN+rVV10 gave after the learned potential's quench.", "known_error": "It was 4% from the measured density (root mean square) in 45 oxide glasses and dense films.", "g_per_cm3": 5.33}, "thermal_conductivity": {"method": "Calculated by the harmonic theory of Allen and Feldman, in r²SCAN+rVV10 without spin, by our plane-wave PAW DFT code. That relaxed the cell's atoms again at its volume, to 0.003 eV/Å, and found its force constants by perturbation theory, at 500 eV and Γ. They were interpolated to 4×4×4 wavevectors, with the long-ranged forces of the Born charges. A mode's diffusivity sums its couplings to the others by the heat flux, and we gave that sum's delta function a Gaussian's standard deviation of 1.2 meV, which is four spacings of the lower half of the modes. The modes have Bose–Einstein statistics, and the structure is frozen at every temperature. Anharmonicity, the long free paths of sound waves, any electrons' heat and a film's interfaces are left out.", "known_error": "It usually reads low, and it failed its check on films. For about 55 bulk oxide glasses at room temperature, it gave a median 0.8 of the measured value, and 0.65 to 1.1 for eight in ten. About a quarter of those were measured as diffusivities, which we multiplied by our own heat capacities. For 19 oxide and nitride films the median was 0.8 too, but that range was 0.5 to 1.6, and it predicted the changes between one laboratory's films no better than assuming none. In–Zn and In–Ga–Zn oxides read 0.45 to 0.75, and no oxide of Hf or Zr could be checked. Other temperatures are nearly unchecked, and the cold values can be much lower still, as Si₃N₄'s was at 100 K.", "at_300_k_w_per_m_k": 1.15, "along_x_y_and_z_at_300_k_w_per_m_k": [1.12, 1.13, 1.19], "by_temperature_w_per_m_k": {"100 K": 0.513, "150 K": 0.756, "200 K": 0.933, "250 K": 1.06, "300 K": 1.15, "400 K": 1.25, "500 K": 1.31, "600 K": 1.35}}, "dielectric_response": {"method": "Perturbation theory in r²SCAN+rVV10 by our DFT code, on a shifted 2×2×2 mesh, with the ions' part from the harmonic modes at Γ. One soft mode can dominate that part in a cell.", "known_error": "These weren't themselves checked against measurements. In 356 oxide cells both constants were a median 2% above those of a method in VASP, whose static constant erred by about 25% against measured oxides. That one was 1.6 to 1.8 times too high for five of nine films with much La or Zr, and only 0.4 to 0.6 of the four highest measured constants, those of Nb₂O₅, SrTa₂O₆, LaLuO₃ and a bismuth borate.", "electronic_dielectric_constant": 4.55, "static_dielectric_constant": 20.4, "mean_born_charges_e": {"Al": 3.03, "O": -2.46, "Zr": 5.1}}, "run_times": ["r²SCAN+rVV10 relaxation, perturbation theory with a field and Allen–Feldman sums in our DFT code (101 atoms): 528 s on 16 vCPUs (AMD EPYC)."]}